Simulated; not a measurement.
{"formula": "As2S3", "space_group": "P2_1/c", "property": "sound speeds, the Debye temperature, and rough estimates of the thermal conductivity", "method": {"name": "Christoffel's equation for sound, starting from the crystal as relaxed in revPBE", "program": "dft", "in_general": "The elastic constants, from strained cells in the ground state's own method, give the speeds and the Debye temperature. Cahill's model gives the conductivity of a glass, and Slack's formula a rough one for the crystal, with no scattering calculated and the anharmonicity guessed from Poisson's ratio. In our test on 51 measured crystals, with r²SCAN's elastic constants, Slack's was typically off by a factor of 2.6, either way. The ground state's own program gives the stresses. Our own scripts fit the elastic constants to them, and apply the published formulas."}, "caution": "Some of these results are doubtful; see the notes after them.", "structure": {"cell": {"a": 5.007, "b": 14.432, "c": 12.396, "beta": 113.74}, "sites": [["As", "4e", -0.1493, 0.3, 0.103], ["As", "4e", 0.1495, 0.1993, -0.098], ["S", "4e", 0.2425, 0.733, 0.2471], ["S", "4e", -0.0526, 0.1625, 0.0333], ["S", "4e", 0.6135, 0.6633, 1.0278]], "relaxed_in": "revPBE", "starting_structure": "a measured one from the Crystallography Open Database"}, "values": {"longitudinal_sound_speed_of_a_polycrystal_in_km/s": null, "shear_sound_speed_of_a_polycrystal_in_km/s": null, "Debye_mean_of_the_sound_speeds_in_km/s": null, "highest_sound_speed_in_any_direction_in_km/s": null, "lowest_sound_speed_in_any_direction_in_km/s": null, "acoustic_impedance_of_a_polycrystal_in_MRayl": null, "Debye_temperature_from_the_elastic_constants_in_K": null, "least_lattice_thermal_conductivity_at_300_K_by_Cahill's_model_in_W/(m_K)": null, "lattice_thermal_conductivity_at_300_K_by_Slack's_formula_in_W/(m_K)": null}, "notes_on_the_results": {"notes": ["Sound, from the elastic constants by the DFT code's revPBE: there are no speeds to give.", "Stiffness: a strain of about 1% moves atoms by up to 0.20 Å, too far for the stresses to be taken as linear in it, so there are no reliable elastic constants. The crystal is very soft along that motion, or unstable. Atoms of the site S2 move furthest, one of them roughly along a, under the strain ε₃ = +1% (x along a and y in the plane of a and b).", "A linear fit to the stresses all the same gives, in GPa, C₁₁ = 8.2, C₁₂ = 0.1, C₁₃ = 6.8, C₂₂ = 0.6, C₂₃ = 0.1, C₃₃ = 27.6, C₄₄ = 0.0, C₅₅ = 8.3, C₆₆ = 0.1, C₁₅ = −0.1, C₂₅ = 0.0, C₃₅ = 0.0, C₄₆ = 0.0 (atoms relaxed under strains of about 1%, x along a and y in the plane of a and b). Hill's mean of those gives a bulk modulus of 3.1 GPa and a shear modulus of 1.9 GPa. These numbers may be far off, and don't count as results."], "on_the_method": {"caveats": ["Its layers, chains or molecules are all but unbound in this functional, so its volume probably depends on where the relaxation stopped."]}}, "run_times": {"this_calculation": ["revPBE relaxation in a fixed cell for the elastic constants, 8 runs (20 atoms, 24 k-points): from 62 s (16 steps) to 3.3 min (19 steps) on 16 vCPUs, summing to 18 min."]}}